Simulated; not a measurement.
{"formula": "NaAu2Ga4", "space_group": "Pnma", "property": "orbital make-up of the electronic states", "method": {"name": "r²SCAN, with Löwdin's projections of the states", "program": "our DFT code", "known_error": "In our tests on 61 crystals, our DFT code and VASP agreed within 0.05 eV on a centre and 1 point on a share nine times in ten, but another choice of orbitals often changes a share by 10 to 60% of itself, and typically moves a centre by 0.1 eV, or by 0.3 for an early metal's d and 0.7 for a metal's p."}, "notes": ["Our DFT code projects the states on free atoms' orbitals, made orthogonal by Löwdin's method, and our own script averages over energy, so counts and shares are approximate.", "A shell's centre is the mean energy of the middle 80% of its filled states, over all its element's atoms, and its marks are the means around their 10% and 90% points. Its count includes its share of the bonds, so a formally empty shell has one too.", "Energies are from the Fermi level, and states are counted down to −12 eV, or −17 for Ga 4s and Ga 4p. A shell may have gaps between its marks, so its centre is a mean and needn't be a level. Weight in a distant band can pull a mark far out, and the centre too.", "Densities of states are of both spins, and are converged to about 5%, except beside narrow peaks and in dips. Those at the Fermi level are averaged over about 0.1 eV, so beside a steep edge they take in its tail.", "The rest of the states lies in shells that aren't named, such as most elements' outer s, or in no orbital, as between the atoms. Most metals' empty p shells aren't projected on, so their neighbours' counts and shares take in part of that weight.", "These states are calculated without spin–orbit coupling, which would split Au 5d."], "values": {"filled_shells": {"Au 5d": {"electrons_per_atom": 9.5, "centre_eV": -5.36, "lower_mark_eV": -6.6, "upper_mark_eV": -4.0}, "Ga 4s": {"electrons_per_atom": 1.2, "centre_eV": -6.39, "lower_mark_eV": -9.9, "upper_mark_eV": -1.5}, "Ga 4p": {"electrons_per_atom": 2.2, "centre_eV": -3.79, "lower_mark_eV": -8.4, "upper_mark_eV": -0.7}}, "states_at_the_fermi_level_per_eV_per_atom": 0.24, "mean_states_per_eV_per_atom_in_ranges_from_the_fermi_level": {"−1.5 to 0 eV": 0.32, "−0.3 to 0 eV": 0.27, "0 to 0.3 eV": 0.24, "0 to 1.5 eV": 0.27}, "shares_at_the_fermi_level_percent": {"Ga 4p": 65, "Ga 4s": 15, "Au 5d": 8, "the rest": 12}, "states_at_the_fermi_level_per_eV_per_atom_of_its_element": {"Au 5d": 0.072, "Ga 4s": 0.063, "Ga 4p": 0.27}}, "structure": {"cell": {"a": 16.685, "b": 4.319, "c": 7.41}, "sites": [["Na", "4c", 0.1245, 0.25, 0.2499], ["Au", "4c", 0.0248, 0.25, 0.7408], ["Au", "4c", 0.2803, 0.25, 1.0079], ["Ga", "4c", 0.1854, 0.25, 0.7021], ["Ga", "4c", 0.3025, 0.25, 0.4326], ["Ga", "4c", 0.437, 0.25, 0.0539], ["Ga", "4c", 0.4523, 0.25, 0.4449]], "relaxed_in": "r²SCAN", "starting_structure": "a measured one from the Crystallography Open Database"}, "ground_state": {"method": "r²SCAN", "program": "our DFT code", "energy_above_hull_meV_per_atom": 0, "magnetic_order": "none"}, "notes_on_the_results": {"notes": ["Within 1.5 eV of the Fermi level the density of states, per eV and atom and averaged over about 0.1 eV, is highest (0.37) at −1.20 eV. Within 1.5 eV of the Fermi level it is lowest (0.22) at +1.35 eV."]}, "run_times": {"this_property": ["Our DFT code, r²SCAN single point with density of states (28 atoms, 120 k-points, 540-point k-mesh for the density of states): 2.4 min on 16 vCPUs (Intel Xeon)."]}}